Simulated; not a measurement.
{"formula": "MgNiF5", "space_group": "C2/c", "property": "band gap and magnetic moments under pressure", "method": {"name": "r²SCAN+U (U = 2.4 eV on Ni), from cells of slightly less and more volume with the shape and atoms relaxed, at 0 K", "program": "dft", "known_error": "In our tests of r²SCAN on nine mostly stiff crystals without moments, the gap's dE/d ln V was on average 1.0 eV from the measured one and its dE/dP 7 meV per GPa, though a soft crystal's error per GPa can be many times that, and those tests say nothing of a magnet's slopes."}, "notes": ["The remaining notes are on the crystal's structure and ground state.", "In our tests on five chlorides and bromides, the gap in r²SCAN with a U was up to 1.5 eV too narrow. We have tested no fluoride, whose gap may be several eV too narrow.", "r²SCAN+U can choose the wrong magnetic order, or give one to a crystal that really has none."], "caution": "Some of these results are doubtful; see the notes after them.", "structure": {"cell": {"a": 8.341, "b": 5.854, "c": 7.425, "beta": 117.35}, "sites": [["Mg", "4e", 0, 0.466, 0.25], ["Ni", "4a", 0, 0, 0], ["F", "4e", 0, 0.122, 0.25], ["F", "8f", 0.0264, 0.3012, 0.9585], ["F", "8f", 0.2389, 0.0382, 0.6348]], "relaxed_in": "r²SCAN+U (U = 2.4 eV on Ni)", "starting_structure": "a calculated one from the Materials Project"}, "values": {"gap_slope_with_pressure_meV_per_GPa": 0.9, "gap_slope_with_log_volume_eV": -0.07, "least_direct_gap_slope_with_log_volume_eV": -0.58, "log_moment_slope_with_log_volume": 0.48, "hydrostatic_bulk_modulus_GPa": 83.2}, "ground_state": {"method": "r²SCAN+U", "program": "dft", "energy_above_hull_meV_per_atom": 43, "band_gap_eV": 1.5, "magnetic_order": "antiferromagnetic"}, "notes_on_the_results": {"notes": ["With 2% less and more volume (steps of 0.02 in ln V), and the shape and atoms relaxed, in the same magnetic order, the pressure changes by +1.71 and −1.62 GPa, which is a bulk modulus of 83.2 GPa. Each 1% of volume changes a by 0.33%, b by 0.27% and c by 0.43%, and the angles too.", "The r²SCAN+U gap changes by +4 meV when squeezed and by +1 meV when stretched, so dE/d ln V is −0.07 eV and dE/dP is 0.9 meV per GPa. The two sides differ, so that slope is rough.", "The least direct gap changes by +13 meV when squeezed and by −10 meV when stretched, so its dE/d ln V is −0.58 eV and its dE/dP is 7.0 meV per GPa.", "The integral of the spin density's size, which is 0.17 μB per atom, changes by −0.92% when squeezed and by +1.00% when stretched, so d ln m/d ln V is 0.48.", "Its elastic constants didn't settle whether the structure is mechanically stable, and these results are for it with its symmetry kept.", "A slope of under 1 eV in the volume is within the method's error, so even its sign is unsure."]}, "run_times": {"this_property": ["r²SCAN+U relaxation in a fixed cell, 7 runs (14 atoms, 252 k-points, spin-polarised): from 46 s (3 steps) to 1.9 min (4 steps) on 16 vCPUs (Intel Xeon), summing to 10 min.", "r²SCAN+U single point with band energies, 3 runs (14 atoms, 252 k-points, bands at 71 k-points, spin-polarised): 27 to 39 s each on 16 vCPUs (Intel Xeon), summing to 1.7 min.", "Together these used 3.2 vCPU-hours."]}}